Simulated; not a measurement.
{"formula": "BaSi", "space_group": "Pnma", "property": "relaxed structure and formation energy", "method": {"name": "r²SCAN", "program": "dft", "known_error": "On alloys and other crystals with few anions or none in our tests, it missed measured formation enthalpies by 0.05 eV per atom and volumes by 1.5% on average. Its competing phases and elements may have used any of our builds. Put on one zero, their energies agreed within 0.13 meV per atom in nine of ten, but about one magnetic run in fifty ended in another state."}, "notes": ["A learned potential took the relaxation's first steps, and DFT finished it. No distortion of lower symmetry was looked for, except any that an order of spins or orbitals brings, so the crystal may be unstable against one.", "The hull is built from a list of measured and predicted phases of these elements, in the same method. Most of those were relaxed by a learned potential and then loosely by DFT, which in a few left the potential's cell as it was.", "The states at the Fermi level are averaged over about 0.1 eV.", "The formation energy is relative to bcc Ba and diamond Si."], "values": {"formation_energy_eV_per_atom": -0.52, "energy_above_hull_meV_per_atom": 11, "cohesive_energy_eV_per_atom": 3.87, "band_gap_eV": 0.0, "states_at_fermi_level_per_eV_per_atom": 0.18, "unenhanced_sommerfeld_coefficient_mJ_per_K2_per_mol_of_atoms": 0.42, "density_g_per_cm3": 4.39, "volume_Å3_per_atom": 31.28, "magnetic_order": "none", "dimensions_of_bonding": 3, "is_polar": false, "nearest_neighbours_Å": {"Si–Si": 2.49, "Ba–Si": 3.42}, "neighbours": {"Ba": "7 Si at 3.42 to 3.54 Å and 8 Ba (4 at 4.04, 2 at 4.13 and 2 at 4.18 Å)", "Si": "2 Si at 2.49 Å (112° apart) and 7 Ba at 3.42 to 3.54 Å"}, "lowest_mixture_of_other_formulas": [{"formula": "Ba3Si4", "space_group": "P4_2/mnm", "share_of_atoms": 0.583, "formation_energy_eV_per_atom": -0.513, "structure_is_from": "the Materials Project"}, {"formula": "Ba3Si2", "space_group": "P4_32_12", "share_of_atoms": 0.417, "formation_energy_eV_per_atom": -0.484, "structure_is_by_analogy": true}], "energy_above_that_mixture_meV_per_atom": -19}, "measured": ["Measured on BaSi (Cmcm): density 4.433 g/cm³ (X-ray).", "Measured on BaSi (Cmcm): formation enthalpy -100.2 kJ/mol (powder, Knudsen effusion vapour pressures).", "Measured on BaSi (Cmcm): formation enthalpy -100 kJ/mol, or -0.519 eV per atom (give or take 0.03, by Knudsen effusion).", "Measured on BaSi (Cmcm): volume 30.97 Å³/atom (diffraction)."], "structure": {"cell": {"a": 9.401, "b": 4.135, "c": 6.438}, "sites": [["Ba", "4c", 0.1806, 0.25, 0.1008], ["Si", "4c", 0.0251, 0.25, 0.6017]], "relaxed_in": "r²SCAN", "before_relaxation": {"source": "a calculated one from the Alexandria database", "space_group": "Pnma", "cell": {"a": 9.412, "b": 4.144, "c": 6.474}, "sites": [["Ba", "4c", 0.1802, 0.25, 0.1007], ["Si", "4c", 0.0244, 0.25, 0.6026]]}}, "notes_on_the_results": {"notes": ["The crystal lies 11 meV per atom above another structure of this formula, a measured one (COD 2311051) in space group Cmcm. That structure has a formation energy of −0.531 eV per atom and 31.6 Å³ per atom, and is listed with 4 atoms in its primitive cell. On its own mesh of k-points, that structure's gap is zero in r²SCAN.", "The relaxed crystal is itself among the listed phases, one built by analogy with a form of SrSi.", "No moments survive from a start with parallel spins.", "It has no gap, as the valence and conduction bands overlap, by at least 0.51 eV."]}, "run_times": {"relaxation_and_ground_state": ["The learned potential PET-MAD, first guess at the structure, which DFT may not use (8 atoms): 10 s on 4 vCPUs (AMD EPYC).", "r²SCAN single point, 4 runs (8 atoms): from 9 s (36 k-points, spin-polarised) to 17 s (126 k-points, light settings) on 4 vCPUs, summing to 48 s.", "r²SCAN relaxation (8 atoms, 168 k-points, 6 steps): 9 s on 16 vCPUs (AMD EPYC).", "r²SCAN single point with band energies, 2 runs (8 atoms, 168 k-points): 6 s (bands at 174 k-points) and 9 s (bands at 510 k-points) on 16 vCPUs (AMD EPYC).", "r²SCAN single point with band energies, 2 runs (8 atoms, 168 k-points): 24 s (bands at 30 k-points) and 28 s (bands at 40 k-points) on 4 vCPUs (Intel Xeon).", "Together these used 14 vCPU-minutes."]}}